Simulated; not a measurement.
{"series": "SiH2I2* → SiHI2* + H* on PtSi(011)", "what_changes": "the layer that covers the face", "about": "These values are gathered from the members' own records, and the series may have further members that aren't given here. A pair of members is compared in the methods that have both. The methods disagree on it if two put it in opposite orders, each by more than any stated margin, and it's otherwise too close to tell if one is within that margin. Signs are counted likewise. A percentage is null where the mean size is within the margin. Agreement between methods doesn't show that they're right.", "quantities": [{"quantity": "the top above the free molecule, in eV", "methods_and_checks": ["Plane-wave PAW DFT. rev-vdW-DF2 made the structures and vibrations, from starts that learned potentials proposed, and r²SCAN+rVV10, optB88-vdW and RPBE are single points on those structures. optB88-vdW is close kin to rev-vdW-DF2, so their agreement shows little. RPBE has no dispersion, so it binds large fragments too weakly, to the slab and to each other. A star marks what is adsorbed. Energies are electronic, with no zero-point energy unless they say so. PET-MAD ran with D3 dispersion. A covered cell keeps its whole layer, and no barrier to getting through that is counted. Against 15 barriers of small molecules on Ru, Rh, Ir and NiAl, derived from measurements (three are those of functionals that match molecular beams, one of them RPBE), the mean absolute error was 0.41 eV (46% of the mean size) in rev-vdW-DF2, 0.50 (55%) in r²SCAN+rVV10, 0.35 (39%) in optB88-vdW and 0.16 (18%) in RPBE. On average rev-vdW-DF2 put the 7 from the gas 0.56 eV (77%) too low, the 5 splittings on the surface 0.29 eV (31%) too low and the 3 recombinations 0.28 eV (22%) too high. In rev-vdW-DF2, 29 differences between them of over 0.2 eV (0.87 on average) were 58% off, and 86% had the right sign. So rev-vdW-DF2 missed our pass mark (0.2 eV and 25%, with differences under 50% off and 85% right in sign). RPBE met it. Trends between faces are barely tested. No measured case had a halogen, a precursor or a large ligand, or was on Mo or a silicide. That check is of clean faces. Among spectators only two values were checked, water's binding among O on Ru and CO's barrier to burning among O on Rh (with 0.44 of a layer, against the measured 0.5), and the mean absolute error was 0.18 eV (20% of the mean size) in rev-vdW-DF2, 0.33 (37%) in r²SCAN+rVV10, 0.18 (21%) in optB88-vdW and 0.27 (30%) in RPBE. These are too few for a pass."], "members": [{"member": "none", "rev-vdW-DF2": -0.24, "r²SCAN+rVV10": -0.3, "optB88-vdW": -0.21, "RPBE": 0.76}, {"member": "CH2CHCH2*, 6 in the cell, or 3.8 a nm²", "note": "Its own record lists doubts. ", "r²SCAN+rVV10": 0.55, "optB88-vdW": 0.29, "RPBE": 1.74}, {"member": "CH3*, 6 in the cell, or 3.8 a nm²", "note": "Its own record lists doubts.", "rev-vdW-DF2": -0.37, "r²SCAN+rVV10": -0.41, "optB88-vdW": -0.46, "RPBE": 0.37}, {"member": "PF3*, 7 in the cell, or 4.4 a nm²", "note": "Its own record lists doubts. ", "r²SCAN+rVV10": -0.36, "optB88-vdW": -0.32, "RPBE": 1.42}, {"member": "F*, 8 in the cell, or 5.1 a nm²", "note": "Its own record lists doubts.", "rev-vdW-DF2": 0.01, "r²SCAN+rVV10": -0.09, "optB88-vdW": -0.05, "RPBE": 1.27}, {"member": "Cl*, 10 in the cell, or 6.3 a nm²", "note": "Its own record lists doubts.", "rev-vdW-DF2": 0.91, "r²SCAN+rVV10": 0.92, "optB88-vdW": 0.97, "RPBE": 2.84}, {"member": "I*, 10 in the cell, or 6.3 a nm²", "note": "Its own record lists doubts.", "rev-vdW-DF2": 1.43, "r²SCAN+rVV10": 1.46, "optB88-vdW": 1.52, "RPBE": 3.55}, {"member": "F*, 16 in the cell, or 10.1 a nm²", "note": "Its own record lists doubts. ", "r²SCAN+rVV10": -0.25, "optB88-vdW": -0.24, "RPBE": 1.34}, {"member": "Si*, 25 in the cell, or 15.8 a nm²", "note": "Its own record lists doubts.", "rev-vdW-DF2": -0.15, "r²SCAN+rVV10": -0.11, "optB88-vdW": -0.19, "RPBE": 0.84}, {"member": "Pt*, 28 in the cell, or 17.7 a nm²", "note": "The saddle's mode hardly changes the reacting Si–H distance, so it's mainly another motion, such as a turn, a slide or an approach to the slab. Its own record lists doubts.", "rev-vdW-DF2": -1.34, "r²SCAN+rVV10": -1.47, "optB88-vdW": -1.39, "RPBE": 0.03}]}]}